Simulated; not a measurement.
{"film": "amorphous In–Ga oxide (In:Ga = 1:5)", "defect": "two H in an oxygen vacancy", "method": "Plane-wave PAW DFT in VASP 6.6.1, with the potentials In_d, Ga_d_GW, Zn, O and H, at 450 eV, in a periodic amorphous cell of about 72 metal atoms, made self-consistent at the one k-point (¼, ¼, ¼). Each run begins with a rough one in PBEsol, which in a charged cell gives a BRMIX warning, as it starts from neutral atoms. Every run is a single point at a structure that r²SCAN relaxed in our DFT code, in a cell that a learned potential had quenched. A defect's structure is a minimum from a search about one site. It needn't be the lowest there, nor its charge the stable one. The cell has one defect for about 100 O, and a uniform background cancels any charge. Its O are matched to the perfect film's by the least movement, which also names any vacant site, and a distance from the defect is from the nearest of that site and its H. r²SCAN and LAK are meta-GGAs, and HSE06 is a screened hybrid. A shift is a core electron's binding energy, as XPS sees it, less its element's mean in the perfect cell. An initial-state shift has no hole, and is that of the depth of r²SCAN's 1s level, for the metals too. A shift with the hole comes from the cost in total energy of taking an electron from one atom's O 1s, In 3d, Ga 2p or Zn 2p shell and out of the cell, while the valence electrons relax, without spin, and the atoms and the other core electrons are held. That cost less the 1s level's depth is set against its mean over eight O, or two atoms of that metal, drawn at random from the perfect cell, and the difference is added to the initial-state shift. A defect's cell is aligned with the perfect one on the levels of the half of the atoms that lie furthest from the defect. The atoms described are any hydroxyl's O, the nearest metal to any H on metal and, where electrons are trapped, the nearby metal or pair of metals whose spheres gain most s electrons in r²SCAN. Beside an H, those must also match the metals that hold the electrons in our DFT code. If that leaves no O or no metal, the most changed one is added, which is that within 4 Å whose 1s level the defect moves most, up or down. In, Ga and Zn count as bonded to O within 2.65, 2.35 and 2.5 Å, and to H within 2.45, 2.2 and 2.25, and H to O within 1.3.", "film's_making": "The film is modelled by 8 cubic, periodic and stoichiometric cells of 180 atoms, with no surface and no hydrogen of their own. A learned potential cooled each from a melt, at 10 K/ps from 1,900 to 700 K, at no pressure. r²SCAN relaxed the cells to zero pressure, though a cube keeps a shear stress of about 1 GPa, and aged them: it put a vacancy (neutral, and +2) or a proton at each O, or a hydride beside each metal atom, relaxed, undid that and relaxed again, and kept any form that was over 0.04 eV lower with no O–O or metal–metal bond. A wider search can still find lower ones. A sputtered or ALD film isn't made so, and its structure may differ.", "known_errors": "An initial-state shift can have the wrong sign beside a defect: in our first 450 or so defects, r²SCAN's hole added 0.4 to 1.0 eV at a hydroxyl, and took 0.3 to 1.0 eV from a metal with trapped electrons, 0.2 ± 0.1 from a hydride's metal and 0.1 ± 0.2 from an O beside a vacancy. Beside a charged defect that was alone, with no free carriers, the shifts would be roughly 0.2 eV higher for each positive charge and lower for each negative one, which can be 100% of them, and that isn't added. The few drawn atoms leave the zero of the shifts with a hole unsure by about 0.04 eV, or 8% of a shift of 0.5 eV. In five defects' cells, a cutoff of 600 eV or four k-points moved r²SCAN's shifts by at most 0.01 eV, or 2% of their mean size. Between gases, such shifts were within about 5% of those of PySCF with all electrons, though each metal had only two or three gases. No larger cell was tried, and no second code has repeated a film.", "lab_check": "Against hydroxyls' measured O 1s shifts in eight crystalline hydroxides and oxyhydroxides, r²SCAN's were 14% (0.16 eV) off on average, mostly too small, which passes our bar of 25%. LAK's and HSE06's were 12% off. In amorphous InGaZnO₄, ZnGa₂O₄ and ZnAl₂O₄, seven separations of O 1s from a metal's line, less the same in that metal's own oxide, were 92% (0.23 eV) off in r²SCAN, which misses that bar, though the sources themselves scatter by 0.1 to 0.3 eV. The shifts of metal–metal bonds in GaSe and InSe had the right sign and were 33% too small, but are too few for a test. No shift at a vacancy or a hydride was checked.", "series": "XPS shifts: pairs of H in oxygen vacancies in amorphous In–Ga oxide (In:Ga = 1:5)", "cell": {"name": "cell 7, site 94", "atoms_with_no_defect": "In12 Ga60 O108", "side_Å": 12.94, "film's_density_g/cm³": 5.5}, "charge": "0", "hydrogen_is": "two H on metals", "metals_about_the_vacant_site_in_the_perfect_film": "Ga3", "atoms_within_4_Å_of_the_defect_or_described_below,_by_their_numbers_in_this_cell,_xyz_in_Å": "the vacant site: -0.25 -0.06 -0.29; H 179: 0.00 0.00 0.00; H 180: -1.37 0.25 -2.02; Ga 16: 1.55 0.36 0.46; Ga 40: -0.87 0.62 -3.58; Ga 37: -1.51 -1.62 -1.80; Ga 70: -0.94 1.76 0.54; O 177: -0.35 -1.29 -3.37; O 94: -2.61 1.60 -0.54; O 156: 0.82 1.84 1.41; O 89: -3.36 -1.26 -1.64; O 81: -1.80 2.31 -3.51; O 158: 2.25 0.53 -1.35; O 73: -1.81 0.67 1.88; O 133: -0.19 -2.67 -1.06; O 163: -0.17 2.62 -1.00; O 129: 2.04 -1.03 1.66; Ga 29: -2.73 2.80 -1.95; O 115: 1.01 1.04 -3.80; O 84: -2.41 -2.31 0.56; O 152: -1.61 0.33 -5.31; Ga 71: -4.66 -0.16 -2.33; O 93: -4.19 0.85 -3.78; In 11: 1.86 -0.95 -2.96; O 87: 2.48 -2.24 -1.40; Ga 12: 1.43 -3.32 -0.30; In 9: 1.47 2.57 -2.24; O 147: 3.46 0.94 0.94; O 97: 0.57 -3.39 1.46; O 125: -2.23 -3.45 -2.19; O 164: -1.42 -1.92 2.99; Ga 47: -1.23 -3.23 1.70; In 10: -3.10 -1.10 2.13; Ga 43: -4.12 1.43 0.47; Ga 55: 1.46 -2.41 2.77; Ga 33: -0.62 -2.55 -4.71; O 102: -1.48 3.43 1.32", "atoms": [{"line": "O 1s of atom 177", "is": "the most changed O within 4 Å", "neighbours_(and_how_many_O_each_metal_has)": "Ga at 1.87 Å (4 O), Ga at 1.98 Å (4 O), Ga at 1.99 Å (4 O), In at 2.28 Å (6 O); H at 2.28 Å", "from_the_defect_Å": 2.28, "in_the_perfect_film": "Ga at 1.86 Å (4 O), Ga at 1.97 Å (4 O), Ga at 2.15 Å (5 O), In at 2.40 Å (6 O)", "moved_from_there_Å": 0.4, "initial-state_shift_in_r²SCAN_eV": 0.45, "of_which_the_change_from_the_perfect_film_eV": -0.65, "shift_with_the_hole_eV": {"r²SCAN": 0.34, "LAK": 0.33, "HSE06": 0.36}}, {"line": "Ga 2p of atom 16", "is": "the nearest metal to an H on metal", "neighbours": "O at 1.90, 1.90, 1.95 and 2.05 Å; H at 1.66 Å; nearest metal Ga at 2.86 Å", "from_the_defect_Å": 1.66, "in_the_perfect_film": "O at 1.89, 1.90, 1.93, 1.95 and 2.07 Å; nearest metal Ga at 2.83 Å", "moved_from_there_Å": 0.08, "initial-state_shift_in_r²SCAN_eV": -0.07, "of_which_the_change_from_the_perfect_film_eV": -0.12, "shift_with_the_hole_eV": {"r²SCAN": -0.23, "LAK": -0.23, "HSE06": -0.26}}, {"line": "Ga 2p of atom 40", "is": "the nearest metal to an H on metal", "neighbours": "O at 1.90, 1.93, 1.94 and 1.99 Å; H at 1.67 Å; nearest metal Ga at 2.94 Å", "from_the_defect_Å": 1.67, "in_the_perfect_film": "O at 1.85, 1.85, 1.86 and 1.89 Å; nearest metal Ga at 2.99 Å", "moved_from_there_Å": 0.37, "initial-state_shift_in_r²SCAN_eV": 0.48, "of_which_the_change_from_the_perfect_film_eV": -0.37, "shift_with_the_hole_eV": {"r²SCAN": 0.26, "LAK": 0.28, "HSE06": 0.26}}], "other_atoms_within_4_Å": {"columns": "the atom (and its neighbours), its distance from the defect in Å, its initial-state shift in r²SCAN, and the change in that from the perfect film, in eV", "rows": ["Ga 37 (4 O and 1 H, was 5 O) 1.90 0.60 0.30", "Ga 70 (5 O and 1 H, was 6 O) 2.07 -0.35 0.33", "O 94 (Ga3) 2.36 0.26 0.17", "O 156 (Ga3) 2.46 -0.22 -0.10", "O 89 (Ga3) 2.53 0.13 -0.02", "O 81 (Ga3) 2.57 0.39 -0.39", "O 158 (In2Ga2) 2.68 -0.20 -0.12", "O 73 (InGa2, was InGa3) 2.70 -0.10 -0.37", "O 133 (Ga3) 2.73 -0.59 -0.04", "O 163 (In2Ga) 2.77 -0.74 0.18", "O 129 (Ga3) 2.83 -0.01 -0.06", "Ga 29 (4 O) 2.89 -0.12 -0.04", "O 115 (In3Ga) 3.07 0.73 -0.21", "O 84 (InGa2, was InGa3) 3.24 0.15 -0.38", "O 152 (Ga3) 3.30 0.54 -0.09", "Ga 71 (4 O) 3.33 0.27 -0.06", "O 93 (InGa2) 3.37 0.29 0.03", "In 11 (6 O) 3.51 0.17 -0.08", "O 87 (InGa2) 3.62 -0.10 -0.05", "Ga 12 (5 O) 3.62 -0.37 -0.05", "In 9 (6 O) 3.67 0.04 -0.02", "O 147 (Ga4) 3.71 0.17 0.02", "O 97 (Ga3) 3.73 0.39 -0.06", "O 125 (Ga4, was Ga3) 3.81 -0.23 0.51", "O 164 (InGa2) 3.83 -0.32 -0.11", "Ga 47 (4 O) 3.85 0.19 -0.10", "In 10 (5 O) 3.88 0.02 -0.15", "Ga 43 (4 O, was 5 O) 3.89 0.28 0.11", "Ga 55 (4 O) 3.95 -0.14 -0.15", "Ga 33 (4 O) 3.96 -0.18 -0.36", "O 102 (In2Ga) 3.97 -0.65 0.00"]}, "initial-state_shifts_in_r²SCAN_of_the_cell's_107_O": {"mean_change_from_the_perfect_film_of_the_20_within_4_Å_eV": -0.09, "greatest_eV": {"here": 0.76, "at_the_same_sites_in_the_perfect_film": 1.1}, "number_over_+0.8_eV": {"here": 0, "at_the_same_sites_in_the_perfect_film": 4}}, "mean_seconds_for_one_hole_on_16_vCPUs,_with_the_last_two_starting_from_r²SCAN's_orbitals": {"the start in PBEsol": 319, "r²SCAN": 480, "LAK": 544, "HSE06": 2699}, "run_times": ["r²SCAN ground state, with core levels and field gradients, in VASP, 2 runs (180 to 181 atoms): 568 to 677 s each on 16 vCPUs (AMD EPYC, Intel Xeon).", "single points with a core hole in r²SCAN, then LAK, then HSE06, in VASP, 3 runs (181 atoms): 2,642 to 5,530 s each on 16 vCPUs (AMD EPYC, Intel Xeon).", "LAK ground state, with core levels and field gradients, in VASP (181 atoms): 767 s on 16 vCPUs (Intel Xeon).", "HSE06 ground state, with core levels and field gradients, in VASP (181 atoms): 3,019 s on 16 vCPUs (AMD EPYC)."]}